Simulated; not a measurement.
{"formula": "Sr4SeS3", "space_group": "P4/mmm", "property": "Seebeck coefficient against doping and temperature", "of": {"carriers": "holes"}, "method": {"name": "Boltzmann equation at a constant relaxation time, on HSE06's bands with spin–orbit coupling, as our own script fitted them to its levels and r²SCAN's", "program": "The DFT code and BoltzTraP2 26.3.1", "known_error": "In our only tests with gaps over 1 eV in r²SCAN, on three oxides and TiCoSb, whose gaps reach 2.2 eV, it fell short of all 14 measured coefficients, typically by a third. Our checks add no k-points between the lines that a note describes, so a value can occasionally be off by several times what they show, above all where many bands cross near an edge, as in a supercell."}, "notes": ["Each mass is that of one parabolic band with as many holes and the same conductivity or Seebeck coefficient.", "The values without an axis are for grains of all orientations side by side.", "While one sign of carrier conducts, the coefficient depends on how the relaxation time changes with energy, and not on its length. The second set of values has scattering in proportion to the density of states, which in doped crystals missed measurements by more, nearly always falling short, and sometimes had the wrong sign.", "Doping only moves the Fermi level in the static crystal's bands, which is crude at 10²¹ per cm³. Phonon drag and polarons are left out, and whether the crystal can be so doped or so heated isn't calculated.", "The remaining notes are on the crystal's structure and ground state.", "The gap in r²SCAN+rVV10 is typically 20 to 30% too narrow, by our tests."], "caution": "Some of these results are doubtful; see the notes after them.", "values": {"net_doping_per_cm3": [1e+18, 1e+19, 1e+20, 1e+21], "seebeck_coefficient_microvolt_per_K": {"300 K": [470, 277, 114, 38], "600 K": [575, 378, 195, 79], "900 K": [645, 448, 258, 120]}, "seebeck_coefficient_with_scattering_by_density_of_states_microvolt_per_K": {"300 K": [408, 216, 66, 7], "600 K": [506, 310, 130, 19], "900 K": [565, 368, 179, 38]}, "seebeck_coefficient_by_axis_microvolt_per_K": {"a": {"300 K": [469, 275, 109, 36], "600 K": [569, 372, 188, 75], "900 K": [637, 440, 251, 115]}, "c": {"300 K": [497, 311, 190, 50], "600 K": [650, 453, 262, 101], "900 K": [711, 513, 317, 146]}}, "conductivity_over_relaxation_time_1e18_per_ohm_m_s": {"300 K": [0.04, 0.39, 3.3, 21], "600 K": [0.032, 0.32, 3.0, 21], "900 K": [0.027, 0.27, 2.6, 20]}, "conductivity_over_relaxation_time_by_axis_1e18_per_ohm_m_s": {"a": {"300 K": [0.058, 0.56, 4.7, 27], "600 K": [0.045, 0.44, 4.0, 26], "900 K": [0.037, 0.36, 3.4, 25]}, "c": {"300 K": [0.0057, 0.055, 0.6, 10], "600 K": [0.0073, 0.074, 0.82, 10], "900 K": [0.0087, 0.087, 0.91, 10]}}, "fermi_level_below_the_valence_band_top_eV": {"300 K": [-0.08, -0.01, 0.08, 0.3], "600 K": [-0.22, -0.1, 0.04, 0.28], "900 K": [-0.39, -0.21, -0.01, 0.25]}, "conductivity_mass_in_electron_masses": {"300 K": [0.7, 0.72, 0.84, 1.3], "600 K": [0.87, 0.88, 0.96, 1.3], "900 K": [1.0, 1.0, 1.1, 1.4]}, "seebeck_mass_in_electron_masses": {"300 K": [0.84, 0.84, 0.91, 1.3], "600 K": [0.94, 0.95, 0.99, 1.4], "900 K": [1.1, 1.1, 1.1, 1.5]}, "highest_power_factor_over_relaxation_time_1e10_W_per_m_K2_s": {"300 K": 4.4, "600 K": 13, "900 K": 29}, "doping_at_that_power_factor_per_cm3": {"300 K": 7e+19, "600 K": 1e+21, "900 K": 1e+21}, "seebeck_coefficient_at_that_power_factor_microvolt_per_K": {"300 K": 138, "600 K": 79, "900 K": 120}, "with_a_coefficient_of_at_least_100_microvolt_per_K": {"highest_power_factor_over_relaxation_time_1e10_W_per_m_K2_s": {"600 K": 12}, "doping_at_that_power_factor_per_cm3": {"600 K": 3e+20}, "seebeck_coefficient_at_that_power_factor_microvolt_per_K": {"600 K": 119}}, "gap_of_these_bands_eV": 3.15}, "structure": {"cell": {"a": 4.297, "c": 12.145}, "sites": [["Sr", "1a", 0, 0, 0], ["Sr", "1b", 0, 0, 0.5], ["Sr", "2h", 0.5, 0.5, 0.2545], ["Se", "1c", 0.5, 0.5, 0], ["S", "1d", 0.5, 0.5, 0.5], ["S", "2g", 0, 0, 0.2519]], "relaxed_in": "r²SCAN+rVV10", "starting_structure": "a calculated one from the Open Quantum Materials Database"}, "ground_state": {"method": "r²SCAN+rVV10", "program": "dft", "energy_above_hull_meV_per_atom": 9, "magnetic_order": "none"}, "notes_on_the_results": {"notes": ["The bands are r²SCAN's, corrected by a fit to HSE06's own levels at 54 k-points. Near the edges the fit misses a point that is left out of it by about 1 meV, on average.", "The bands have a gap of 3.15 eV, against a gap of 2.67 eV in r²SCAN with spin–orbit coupling.", "The sums count the calculated bands' states within 1.2 eV of the band edges, with BoltzTraP2's limit on the Fermi function's argument (fd._FD_XMAX) set to 60. For the second set, our script finds the mean squared velocity at each energy in bins of 0.005 meV, on up to eight randomly shifted k-meshes.", "BoltzTraP2 interpolated the bands from 328 k-points that symmetry leaves distinct, and misses further points near the edges by about 1 meV. The crystal's lattice planes lie up to 12.1 Å apart, so each k-point near a band edge was put on a line of 12 across the zone, at right angles to those planes. As a check, the sums were repeated with lines of half as many, and with a Fourier series that is smoother from one line to the next, each time with other random shifts. That changes the given tables of Seebeck coefficients and conductivities by 1% or less, with a coefficient's size taken as at least 86 μV/K and at most 500.", "The highest power factor is sought among the dopings of 10¹⁷ to 10²¹ per cm³ that give the coefficient the carriers' own sign, and leave the Fermi level within 0.5 eV of the gap. At 600 and 900 K it is still rising at one of those limits. At 600 K its coefficient is under 100 μV/K in size, so the carriers' own conduction of heat would leave a poor thermoelectric."]}, "run_times": {"this_property": ["r²SCAN single point, 2 runs (8 atoms): 6 s (50 k-points) and 8 s (243 k-points) on 4 vCPUs (AMD EPYC).", "r²SCAN single point with band energies, 2 runs (8 atoms, 50 k-points): 7 s (bands at 8 k-points) and 9 s (bands at 40 k-points) on 4 vCPUs (AMD EPYC).", "r²SCAN+SOC single point with band energies, 3 runs (8 atoms, 50 k-points): from 19 s (bands at 30 k-points) to 28 s (bands at 84 k-points) on 16 vCPUs (Intel Xeon), summing to 72 s.", "r²SCAN+SOC single point with band energies (8 atoms, 50 k-points, bands at 6 k-points): 23 s on 4 vCPUs (Intel Xeon).", "Gaussian-process model of a hybrid's correction to the bands, 3 runs: 2 s each on 4 vCPUs (AMD EPYC), summing to 6 s.", "HSE06+SOC single point with band energies, 2 runs (8 atoms, 16 k-points, light settings): 98 s (bands at 20 k-points) and 2.0 min (bands at 28 k-points) on 16 vCPUs (Intel Xeon).", "r²SCAN+SOC single point with band energies, 2 runs (8 atoms, 50 k-points): 14 s (bands at 91 k-points) and 14 s (bands at 90 k-points) on 16 vCPUs (Intel Xeon).", "BoltzTraP2, band interpolation and Boltzmann transport, 3 runs (8 atoms, 14 bands): from 19 s (328 irreducible k-points) to 22 s (253 irreducible k-points) on 4 vCPUs (AMD EPYC), summing to 61 s.", "Together these used 93 vCPU-minutes."]}}